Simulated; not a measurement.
{"formula": "Mn2CoPt9", "space_group": "P4/mmm", "property": "relaxed structure and formation energy", "method": {"name": "r²SCAN", "program": "our DFT code", "known_error": "On magnetic metals in our tests, it missed measured formation enthalpies by 0.08 eV per atom and volumes by 2% on average. Its competing phases and elements may have used any of our builds. Put on one zero, their energies agreed within 0.13 meV per atom in nine of ten, but about one magnetic run in fifty ended in another state."}, "notes": ["A learned potential took the relaxation's first steps, and DFT finished it. No distortion of lower symmetry was looked for, except any that an order of spins or orbitals brings, so the crystal may be unstable against one.", "The values with spin–orbit coupling rest on a further run, with no atom moved and the spins started along c. All the others leave it out. In our tests on six compounds, our DFT code and VASP differed by 0.01 eV per atom on average in the coupling's effect on the formation energy.", "The hull is built from a list of measured and predicted phases of these elements, in the same method. Most of those were relaxed by a learned potential and then loosely by DFT, which in a few left the potential's cell as it was.", "In our tests the cohesive energies of 22 transition metals missed by 0.4 eV per atom on average, and a compound carries its elements' errors in proportion.", "The states at the Fermi level are averaged over about 0.1 eV.", "A label such as Pt1 counts that element's sites, in the structure's order.", "The formation energy is relative to antiferromagnetic δ-Mn (lower in r²SCAN than its usual form), ferromagnetic fcc Co (lower in r²SCAN than its usual form) and fcc Pt.", "Our list of phases has no other structure of this formula, so none was compared.", "r²SCAN puts the magnetic metals Cr, Fe and Co too low in energy beside many of their compounds, so one that has been made can seem unstable, most of all where that element is among its competing phases. In our tests, the formation energies of CoSb, Co₂P, Zr₂Co, HfCo₂, FeGe, FeSi and Cr₃Si lay about 0.1 to 0.2 eV per atom above measured ones, but those of Pt's alloys with Cr or Fe (CrPt₃, FePt, FePt₃ and Fe₃Pt) lay about as far below.", "r²SCAN can give a metal moments that are too large, or that the real one lacks, and can choose the wrong order."], "caution": "Some of these results are doubtful; see the notes after them.", "values": {"formation_energy_eV_per_atom": -0.383, "energy_above_hull_meV_per_atom": 4, "cohesive_energy_eV_per_atom": 5.58, "band_gap_eV": 0.0, "states_at_fermi_level_per_eV_per_atom": 0.77, "unenhanced_sommerfeld_coefficient_mJ_per_K2_per_mol_of_atoms": 1.82, "density_g_per_cm3": 17.99, "volume_Å3_per_atom": 14.8, "magnetic_order": "ferromagnetic", "kind_of_order_is_decided_in_this_method": false, "net_moment_μB_per_formula_unit": 12.6, "formation_energy_with_spin_orbit_eV_per_atom": -0.363, "band_gap_with_spin_orbit_eV": 0.0, "states_at_fermi_level_with_spin_orbit_per_eV_per_atom": 0.77, "dimensions_of_bonding": 3, "is_polar": false, "nearest_neighbours_Å": {"Co–Pt": 2.73, "Pt–Pt": 2.73, "Mn–Pt": 2.75}, "neighbours": {"Mn": "12 Pt (4 at 2.75, 4 at 2.76 and 4 at 2.78 Å) [cuboctahedron]", "Co": "12 Pt (8 at 2.73 and 4 at 2.75 Å) [cuboctahedron]", "Pt1": "8 Pt at 2.73 Å and 4 Co at 2.75 Å [cuboctahedron]", "Pt2": "8 Pt (4 at 2.75 and 4 at 2.77 Å) and 4 Mn at 2.76 Å [cuboctahedron]", "Pt3": "4 Mn at 2.75 Å and 8 Pt at 2.77 Å [cuboctahedron]", "Pt4": "2 Co at 2.73 Å, 8 Pt (2 at 2.73, 4 at 2.75 and 2 at 2.77 Å) and 2 Mn at 2.78 Å [cuboctahedron]"}, "shortest_distances_of_other_pairs_Å": {"Mn–Mn": 3.89, "Co–Co": 3.89, "Mn–Co": 3.91}, "lowest_mixture_of_other_formulas": [{"formula": "MnPt3", "space_group": "Pm-3m", "share_of_atoms": 0.667, "formation_energy_eV_per_atom": -0.515, "structure_is_from": "the Materials Project"}, {"formula": "Co2Pt7", "space_group": "Fmmm", "share_of_atoms": 0.25, "formation_energy_eV_per_atom": -0.123, "structure_is_by_analogy": true}, {"formula": "CoPt2", "space_group": "I4/mmm", "share_of_atoms": 0.083, "formation_energy_eV_per_atom": -0.152, "structure_is_from": "Alexandria"}], "energy_above_that_mixture_meV_per_atom": 4}, "structure": {"cell": {"a": 3.891, "c": 11.734}, "sites": [["Mn", "2g", 0, 0, 0.3334], ["Co", "1a", 0, 0, 0], ["Pt", "1c", 0.5, 0.5, 0], ["Pt", "2e", 0, 0.5, 0.5], ["Pt", "2h", 0.5, 0.5, 0.332], ["Pt", "4i", 0, 0.5, 0.1638]], "relaxed_in": "r²SCAN", "before_relaxation": {"source": "a calculated one from the Alexandria database", "space_group": "P4/mmm", "cell": {"a": 3.914, "c": 11.786}, "sites": [["Mn", "2g", 0, 0, 0.3329], ["Co", "1a", 0, 0, 0], ["Pt", "1c", 0.5, 0.5, 0], ["Pt", "2e", 0, 0.5, 0.5], ["Pt", "2h", 0.5, 0.5, 0.332], ["Pt", "4i", 0, 0.5, 0.1638]]}}, "notes_on_the_results": {"notes": ["The relaxed crystal is itself among the listed phases, one from Alexandria.", "The magnetic order is undecided, since the lowest states are too close to rank with confidence."]}, "run_times": {"relaxation_and_ground_state": ["The learned potential PET-OMat, first guess at the structure, which DFT may not use (12 atoms): 19 s on 4 vCPUs (AMD EPYC).", "Our DFT code, r²SCAN single point, 7 runs (12 atoms, spin-polarised): from 16 s (50 k-points) to 35 s (243 k-points, light settings) on 4 vCPUs (AMD EPYC), summing to 2.9 min.", "Our DFT code, r²SCAN single point, 15 runs (spin-polarised): from 11 s (24 atoms, 100 k-points, light settings) to 89 s (48 atoms, 108 k-points, light settings) on 16 vCPUs (AMD EPYC), summing to 6.2 min.", "Our DFT code, r²SCAN relaxation, 4 runs (spin-polarised): from 17 s (12 atoms, 200 k-points, 5 steps) to 53 s (24 atoms, 294 k-points, 4 steps) on 16 vCPUs (AMD EPYC), summing to 2.0 min.", "Our DFT code, r²SCAN single point with band energies (12 atoms, 588 k-points, bands at 126 k-points, spin-polarised): 34 s on 16 vCPUs (AMD EPYC).", "Our DFT code, r²SCAN single point with density of states (12 atoms, 128 k-points, 1,024-point k-mesh for the density of states, spin-polarised): 14 s on 16 vCPUs (AMD EPYC).", "Our DFT code, r²SCAN+SOC single point with density of states (12 atoms, 128 k-points, 1,024-point k-mesh for the density of states): 47 s on 16 vCPUs (AMD EPYC).", "Together these used 2.8 vCPU-hours."]}}